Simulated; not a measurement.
{"formula": "In2S3", "space_group": "R-3c", "property": "point defect", "of": {"defect": "In on S's site"}, "method": {"name": "HSE06 supercell at one k-point, with the atoms held where r²SCAN left them after a search in PBEsol, and corrected for its size", "program": "VASP 6.6.1, with our DFT code for the band gap and the permittivities, and pydefect 0.10.1 for the correction", "known_error": "This sort of defect wasn't checked systematically, but donors' levels deeper than 0.1 eV were 0.3 eV from measured ones on average, and anion vacancies' 0.5 eV."}, "notes": ["Charges from +3 to −3 were calculated, in a supercell of 50 atoms whose images lie 9.6 Å apart. There, at one mean-value k-point, away from Γ, VASP relaxed 22 defect structures with PBEsol, and then, with r²SCAN, the best at each charge that the defect held. A relaxation stops, often at its first step in the second functional, once it is predicted to gain under 4 meV more in the first or 8 meV in the second, and that gain is counted. One that runs out of steps may have up to 50 meV left. The size correction (after Kumagai and Oba) uses a static permittivity of 17 to 22 by axis.", "The remaining notes are on the crystal's structure and ground state.", "The measured crystal that matches it was made under high pressure, and may be only metastable at normal pressure.", "A real form can lie above another if it is made at high pressure or temperature. DFT can also misrank two forms, as r²SCAN puts rutile above anatase, and hcp Co above bcc."], "caution": "Some of these results are doubtful; see the notes after them.", "values": {"host_band_gap_eV": 1.39, "stable_charges": null, "transition_levels": [{"charges": "+3/+2", "above_valence_band_eV": null, "below_conduction_band_eV": null}, {"charges": "+2/+1", "above_valence_band_eV": null, "below_conduction_band_eV": null}, {"charges": "+1/0", "above_valence_band_eV": null, "below_conduction_band_eV": null}]}, "structure": {"cell": {"a": 6.6, "c": 17.729}, "sites": [["In", "12c", 0, 0, 0.1456], ["S", "18e", 0.2996, 0, 0.25]], "relaxed_in": "r²SCAN", "starting_structure": "a measured one from the Crystallography Open Database"}, "ground_state": {"method": "r²SCAN", "program": "our DFT code", "energy_above_hull_meV_per_atom": 21, "magnetic_order": "none"}, "notes_on_the_results": {"notes": ["VASP then ran HSE06 on three of the defect's structures and on the perfect cell, with the atoms held. Those are the states that were stable in r²SCAN or might become so, and the hybrid hasn't tested any other charge. The valence-band top is the perfect cell's highest level, moved by r²SCAN's step from its k-point to the true top, and the gap of 1.4 eV is HSE06's by our DFT code.", "The study in r²SCAN has these doubts. A separate search, for the crystal's doping limits, found this defect lower, with a formation energy at the valence-band top of −4.18 eV at a charge of +5 and −2.91 eV at +4. So which charges are stable isn't settled, nor is any level or energy that this undercuts. Whether a charge more negative than +2 is stable isn't known, since that turns on an energy that this method can't give. The hybrid ran only on its structures, so a level beside a charge of +5 and +4 isn't settled here either.", "As the Fermi level rises through the gap, the defect's charge seems to go from +3 to +2, then +1, then 0. (+3/+2) isn't settled: at a charge of +2, the search for a trapped electron found only one that has at most a quarter of its orbital on any one atom, and whose depth this method can't give. (+2/+1) isn't settled: at a charge of +2, the search for a trapped electron found only one that has at most a quarter of its orbital on any one atom, and whose depth this method can't give. (+1/0) isn't settled: at a charge of +1, a further electron may well be held like the one before it, but this method can't show by how much. It isn't known whether the defect can turn negative.", "Counting from the valence-band top, the study from r²SCAN's energies, in the same gap, has (+3/+2) not settled; (+2/+1) not settled; (+1/0) not settled. Not all of that study's levels are settled.", "At a charge of +3, it has 3 S at 2.65 to 3.14 Å and 2 In at 2.87 to 3.16 Å, where S had 4 In at 2.57 to 2.71 Å (of which 2 In are now 3.31 to 4.34 Å away), and lies 1.6 Å off the site.", "These further numbers aren't settled. By HSE06's own states, at +3, +2 and +1, (+2/+1) lies 0.14 eV inside the conduction band, and (+3/+2) lies 0.17 eV inside the conduction band.", "No charge more positive than +3 was calculated, though it may reach one, so a level may be missing. Only the nearest neighbours are listed, so longer bonds may be left out.", "The remaining notes are on the crystal's structure and ground state.", "The crystal lies 21 meV per atom above another structure of this formula, a measured one (COD 4000813) in space group I4_1/amd.", "At its size, the gap in r²SCAN is typically 20 to 40% too narrow, by our tests, and can be under half the real one."]}, "run_times": {"this_property": ["Our DFT code, r²SCAN single point (10 atoms, 50 k-points): 3 s on 4 vCPUs (AMD EPYC 9R45).", "Our DFT code, HSE06 single point with band energies (10 atoms, 4×4×4 k-mesh, bands at 2 k-points): 26 s on 16 vCPUs (AMD EPYC).", "Our DFT code, r²SCAN single point with band energies (10 atoms, 108 k-points, bands at 4 k-points): 4 s on 4 vCPUs (AMD EPYC 9R45).", "Our DFT code, r²SCAN DFPT Γ-point phonons, permittivity and Born charges with their ground state (10 atoms, 100 k-points, 8×8×8 k-mesh for the density and further k-points of its own for the field's response): 2.5 min on 4 vCPUs (Intel Xeon 6975P-C).", "pydefect, finite-size charge corrections, 31 runs: 1 to 3 s each on 4 vCPUs, summing to 64 s.", "Its runs, timed or not, include those on the perfect crystal, and the semilocal search for the defect's structures."]}}